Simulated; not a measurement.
{"formula": "Ca3GaP3", "space_group": "Pnma", "property": "band gap", "method": {"name": "HSE06, without phonons or spin–orbit coupling, but for the values that name the coupling", "program": "dft", "known_error": "In our tests on 150 semiconductors to which it gave 1 to 4 eV, HSE06 missed the measured gap by 0.3 eV on average, and was up to about 1 eV too narrow in ionic ones."}, "caution": "The crystal's structure or ground state is in some doubt; see the notes after the results.", "values": {"band_gap_eV": 1.29, "gap_type": "direct", "valence_top_at": "Γ", "conduction_bottom_at": "Γ", "least_direct_gap_eV": 1.29, "band_gap_with_spin_orbit_eV": 1.28}, "structure": {"cell": {"a": 11.97, "b": 4.07, "c": 13.068}, "sites": [["Ca", "4c", 0.0692, 0.25, 0.1063], ["Ca", "4c", 0.2738, 0.25, 0.2881], ["Ca", "4c", 0.3549, 0.25, 0.0003], ["Ga", "4c", 0.0594, 0.25, 0.7024], ["P", "4c", 0.042, 0.25, 0.3503], ["P", "4c", 0.1005, 0.25, 0.8838], ["P", "4c", 0.2431, 0.25, 0.6251]], "relaxed_in": "r²SCAN", "starting_structure": "a calculated one from the Alexandria database"}, "ground_state": {"method": "r²SCAN", "program": "dft", "energy_above_hull_meV_per_atom": 0, "band_gap_eV": 0.93, "magnetic_order": "none"}, "notes_on_the_results": {"notes": ["The gap with spin–orbit coupling is HSE06's, less the 0.01 eV that the coupling takes from the gap in r²SCAN on this structure.", "The remaining notes are on the crystal's structure and ground state.", "Learned potentials relaxed some other structures of this formula and put them higher, and DFT didn't calculate them, so one may still be lower."]}, "run_times": {"this_property": ["HSE06 single point with band energies (28 atoms, 24 k-points, bands at 2 k-points): 42 s on 32 vCPUs (AMD EPYC).", "r²SCAN+SOC single point with band energies (28 atoms, 24 k-points, with a search for the band edges over many further k-points): 51 s on 16 vCPUs (AMD EPYC).", "Together these used 36 vCPU-minutes.", "Of these, the runs added for a study of the band edges with spin–orbit coupling (methods run: r²SCAN+SOC) used 14 vCPU-minutes.", "A calculation may also rest on runs that weren't added for it."]}}